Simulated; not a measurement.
{"property": "XPS core-level shifts at a defect", "host": "hafnon, HfSiO₄", "formula": "HfSiO4", "space_group": "I4_1/amd", "defect": "N on a site of O next to Si on a site of Hf", "symbol": "N_O–Si_Hf(+1)", "charge": 1, "series": ["Core-level shifts of N in hafnon, HfSiO₄", "Core-level shifts of the host's atoms around a guest on a site of O next to Si on a site of Hf in hafnon, HfSiO₄"], "method": "Every value is calculated by DFT, and not measured, in the plane-wave PAW program VASP 6.6.1. The cell has 180 sites, on a lattice from r²SCAN in our DFT code, with one mean-value k-point, a cutoff of 410 eV and the PAW files Hf_sv_GW, N, O and Si_GW. The start is the lowest state of this charge in an earlier search of many sites, shapes and spins, in r²SCAN and HSE06. Its relaxation is in the meta-GGA r²SCAN, as a closed shell. That state's bonds, charges and core levels are used to choose at most three atoms, within 5.5 Å of the defect. On that structure, r²SCAN, the screened hybrid HSE06 and the GGA PBEsol give each one's binding energy as the difference of two total energies (ΔSCF), without and with a whole core hole. Its electron leaves the cell, the valence electrons relax, and the atoms and the other core electrons are held. The hole has no spin, and there is no spin–orbit coupling. Such an energy holds a constant of the PAW file, so only its shift is given, from a reference in the same supercell. Our own code aligns each cell with the perfect one by its far atoms' core levels, and takes out the potential of a charged defect's images, as Kumagai and Oba's point charges (Phys. Rev. B 89, 195205) in the crystal's calculated static permittivity. Bader charges are from critic2, with the smooth valence density summed in the whole density's basins, so they can differ from all-electron ones. The warm-ups start from neutral atoms' density, which in a charged cell draws a harmless warning from VASP's mixer (BRMIX).", "definitions": "A positive shift is to a higher binding energy. It's that between two peaks of one sample, with one Fermi level, in the limit of few defects. A defect that moves the Fermi level also moves all the peaks together, which isn't counted. A charged defect's own potential is counted, with no screening by free carriers or by a nearby defect of the other sign. The initial-state part is from the Kohn–Sham core level in the ground state, and the screening part is the rest, which is negative where the electrons screen the hole better than at the reference. The final state is the one that an SCF with a closed shell reached, and there are no satellites, widths or intensities. Few atoms lie beside a dilute defect, so a shift doesn't show that its peak could be seen. A small v is a vacancy.", "lab_check": "This method missed its lab check, whose mark was a mean miss of 25%. On 36 shifts of a host's atom with one or two known bonds changed, r²SCAN's mean miss was 0.63 eV, or 56% of the measured shifts' mean size (59% in HSE06 and 52% in PBEsol). Of the 34 that were measured at 0.3 eV or more, it gave 33 the right sign and 1 almost no shift, but it gave the smaller shift of Si–H in silicon the wrong sign. All are lines of O, C, Si, Ge or As, so no metal's line was checked, and none was measured at a lone defect in a bulk crystal. They are of the same bond at a surface, at an interface or in a film, where its strain, screening and charge differ. Our shift was too large in 13 of the 14 where our defect was charged (mostly O–H), and too small in 15 of the 22 where it was neutral. On 6 shifts between two forms of a guest, mostly in heavily doped or implanted samples, r²SCAN's mean miss was 2.55 eV (89%), with every sign right. Most of that miss is from two shifts in SiO₂ between forms of opposite charge, which it made about 2.5 times too large.", "known_error": "In our tests in r²SCAN, a cell about twice as large moved 35 shifts at 16 charged defects by a mean 0.02 eV (1.5% of their mean size) and at most 0.08, and 12 shifts at 6 neutral ones by a mean 0.04 eV (6%) and at most 0.15, at a deep defect in silicon. A cutoff of 600 eV with harder PAW files for the light elements moved 20 shifts by a mean 0.01 eV (0.7%). Like atoms' core levels in the perfect cells differ by up to 0.04 eV, and mostly by under 0.01, so a shift of under 0.1 eV means little. Searching 61 defects again, with three times the random moves, found a lower state at 7 of their 183 stable charges (4%).", "notes": ["In our tests on a few gas molecules, the frozen core of this PAW file for Si made Si 2p shifts about 10% larger than all-electron ΔSCF's in PySCF with bonds to F or Cl, and about 20% with bonds to O."], "lines": [{"line": "N 1s", "atom": "N2", "which": "the defect's own N", "neighbours_in_r²SCAN": "1 O at 1.52 Å and 2 Si at 1.80 to 1.86 Å", "Bader_charge_in_r²SCAN_e": -1.25, "against": "the line of N_O(-1) in the same crystal", "shift_eV": {"r²SCAN": 4.53, "HSE06": 4.61, "PBEsol": 4.32}, "agreement_between_methods": "The three methods agree on the sign. They span 0.29 eV, or 6% of their mean size.", "parts_in_r²SCAN_eV": {"initial_state": 4.16, "screening": 0.37}, "alignment_and_images_included_in_r²SCAN_eV": 0.47, "reference_sites_in_r²SCAN": [{"neighbours": "1 Si at 1.64 Å and 2 Hf at 2.02 to 2.14 Å", "Bader_charge_e": -1.89}]}, {"line": "Si 2p", "atom": "Si1", "which": "part of the defect itself, on no site of Si's own or sharing one", "neighbours_in_r²SCAN": "5 O at 1.82 to 1.93 Å, 1 N at 1.86 Å and 1 Si at 2.63 Å", "Bader_charge_in_r²SCAN_e": 3.19, "against": "the line of Si in the perfect crystal", "shift_eV": {"r²SCAN": 2.06, "HSE06": 2.11, "PBEsol": 1.93}, "agreement_between_methods": "The three methods agree on the sign. They span 0.18 eV, or 9% of their mean size.", "parts_in_r²SCAN_eV": {"initial_state": 2.44, "screening": -0.38}, "alignment_and_images_included_in_r²SCAN_eV": 0.2, "reference_sites_in_r²SCAN": [{"neighbours": "4 O at 1.62 Å", "Bader_charge_e": 3.19}]}, {"line": "O 1s", "atom": "O4", "which": "the O whose bonds the defect changes most, or one of several such, which is on or near a site of its own, 1.5 Å from the nearest part of the defect", "neighbours_in_r²SCAN": "1 N at 1.52 Å, 1 Si at 1.70 Å and 1 Hf at 2.29 Å", "Bader_charge_in_r²SCAN_e": -1.07, "against": "the line of O in the perfect crystal", "shift_eV": {"r²SCAN": 2.18, "HSE06": 2.2, "PBEsol": 2.17}, "agreement_between_methods": "The three methods agree on the sign. They span 0.03 eV, or 1% of their mean size.", "parts_in_r²SCAN_eV": {"initial_state": 2.36, "screening": -0.18}, "alignment_and_images_included_in_r²SCAN_eV": 0.2, "reference_sites_in_r²SCAN": [{"neighbours": "1 Si at 1.62 Å and 2 Hf at 2.12 to 2.26 Å", "Bader_charge_e": -1.48}]}], "structure_in_r²SCAN": {"shape": "One Si lies 0.41 Å from an 8-fold site of Hf, with 5 O at 1.82 to 1.93 Å, 1 N at 1.86 Å and 1 Si at 2.63 Å. One N lies between the sites, with 1 O at 1.52 Å and 2 Si at 1.80 to 1.86 Å. A 3-fold site of O is empty, 2.36 Å from the Si and 1.09 Å from the N. Those two atoms are 1.86 Å apart.", "largest_force_eV_per_Å": 0.04, "triplet_above_the_closed_shell_at_this_structure_and_k_point_eV": 3.27, "nearest_and_most_shifted_atoms": {"columns": "atom, x, y and z (Å from the defect's middle), Bader charge (e), and initial-state shift (eV; Hf 4f, N 1s, O 1s and Si 2p) from its own site in the perfect crystal, or for one of the defect's own atoms from its reference", "rows": ["Si1 0.084 -1.175 0.700 +3.19 +2.44", "N2 -0.187 0.126 -0.598 -1.25 +4.16", "Si3 0.056 1.788 -1.237 +3.14 +0.40", "O4 -0.962 -0.674 -1.628 -1.07 +2.36", "O5 0.093 -2.183 2.212 -1.56 +0.96", "O6 0.086 -2.810 -0.104 -1.58 +0.77", "O7 0.113 2.876 -0.045 -1.49 +0.20", "O8 1.928 -1.065 0.746 -1.58 +0.54", "O9 -1.813 -1.169 0.755 -1.56 +0.46", "O10 0.072 0.150 2.098 -1.56 +0.99", "Hf11 0.091 2.310 1.935 +2.72 +0.21", "Si12 0.249 -1.018 -2.767 +3.19 +0.20", "O13 1.573 -1.208 -1.957 -1.47 -0.70", "Si14 0.090 -0.968 3.324 +3.18 +0.75", "O15 1.297 2.049 -2.281 -1.47 +0.06", "O16 -1.124 2.101 -2.314 -1.47 +0.11", "Hf17 0.097 5.600 0.297 +2.73 +0.66"]}, "references": {"N_O(-1)": "One N lies on a 3-fold site of O, with 1 Si at 1.64 Å and 2 Hf at 2.02 to 2.14 Å."}, "primitive_cell_Å": ["3.2906 3.2906 2.9854", "-3.2906 -3.2906 2.9854", "3.2906 -3.2906 -2.9854"], "supercell_matrix": [[3, 1, 1], [-1, 0, 2], [-2, -3, -2]], "nearest_image_Å": 13.7}, "run_times": ["r²SCAN relaxation in VASP, with core levels and a triplet's single point, 2 runs (180 atoms): 1,525 to 1,528 s each on 16 vCPUs (AMD EPYC, Intel Xeon).", "r²SCAN relaxation of the perfect cell in VASP, with core levels (180 atoms): 632 s on 16 vCPUs (AMD EPYC).", "r²SCAN single point in VASP, and its Bader charges in critic2, 3 runs (180 atoms): 249 to 599 s each on 16 vCPUs (AMD EPYC, Intel Xeon).", "r²SCAN single points without a core hole and with each, in VASP, from a semilocal warm-up, 4 runs (180 atoms): 564 to 1,181 s each on 16 vCPUs (AMD EPYC).", "HSE06 single point without a core hole, in VASP, from a semilocal warm-up, 3 runs (180 atoms): 2,221 to 2,858 s each on 16 vCPUs (AMD EPYC, Intel Xeon).", "HSE06 single point with a core hole, in VASP, from a semilocal warm-up, 6 runs (180 atoms): 2,060 to 3,286 s each on 16 vCPUs (AMD EPYC, Intel Xeon).", "PBEsol single points without a core hole and with each, in VASP, from a semilocal warm-up, 4 runs (180 atoms): 499 to 1,017 s each on 16 vCPUs (AMD EPYC).", "PBEsol single point without a core hole, in VASP, from a semilocal warm-up (180 atoms): 259 s on 16 vCPUs (AMD EPYC)."]}